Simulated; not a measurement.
{"material": "amorphous Si₇₅Zr₁₆P₉ oxide", "family": "silicate glasses and oxynitrides", "design": {"base": "Si", "second": "P", "second_percent": 9, "third": "Zr", "third_percent": 16, "fourth": null, "fourth_percent": 0, "nitrogen": 0}, "nominal_atomic_percent": {"O": 67.16, "P": 2.96, "Si": 24.63, "Zr": 5.25}, "method": "One cell of this glass, which learned potentials quenched from the melt and DFT then relaxed. One cell's values scatter about the glass's. Springs kept the hot anions from pairing. So fast a quench leaves more disorder than a real glass has, and the composition may really crystallise or unmix. VASP then calculated the cells in r²SCAN+rVV10 at one k-point, without spin. A cell counts as relaxed if no force is over 0.15 eV/Å. A learned potential proposes how the ions follow a strain or a field, and directions in which it slides are pinned. That can leave one cell's modulus a fifth too high. The moduli are Voigt's averages, an upper bound. Neighbours are counted within 1.32 times the cation's usual distance to its three nearest anions, and their means are over the cations. The mean bond length averages each kind of bond's median. The formation energy is from the elements' crystals and molecules, whose runs had their own cutoff and k-meshes, with no correction. The electrons' responses are plain r²SCAN's. The spectrum is of independent electrons on a finer mesh, with the empty bands raised by HSE06's shift. Tauc's line is fitted where α is 30,000 to 200,000 per cm, and no gap is given where it ends well below the cells' lowest transitions. The index is at 633 nm, from ε∞ in a finite field, with that spectrum's dispersion.", "check_against_measurements": {"summary": "Against measurements on dense films and bulk glasses of oxides and oxynitrides, this method's mean error, and its root-mean-square error in a change, were: density 1% low and 5% (45 cases); Young's modulus 18% low and 21% (29 cases); index 1% high and 3% (34 cases); dielectric constant κ 3% low and 37% (76 cases); Tauc gap 13% low and 23% (31 cases, and 1 with no value). Over amorphous materials of all sorts, they were 1% high and 2% for 50 bond lengths, and 1% high and 13% for 53 coordination numbers. No formation energy or thermal conductivity was compared.", "properties": {"density": {"bar": "met", "least_change_taken_as_resolved": "12%"}, "Young's modulus": {"bar": "missed, with an error in a change of 21% (23% among films), against a bar of 11% and 64% for predicting no change", "least_change_taken_as_resolved": "26%"}, "refractive index": {"bar": "missed, with an error in a change of 4.1% among films, against a bar of 3.5% and 19% for predicting no change", "least_change_taken_as_resolved": "7%"}, "dielectric constant κ": {"bar": "missed, with an error in a change of 37% (45% among films), against a bar of 15% and 90% for predicting no change", "least_change_taken_as_resolved": "57%"}, "Tauc gap": {"bar": "missed, with an error in a change of 23%, against a bar of 9% and 39% for predicting no change", "least_change_taken_as_resolved": "26%"}, "mean bond length": {"bar": "missed, with an error in a change of 2.7% among films, against a bar of 2% and 22% for predicting no change", "least_change_taken_as_resolved": "4%"}, "mean coordination number": {"bar": "missed, with an error in a change of 13% (15% among films), against a bar of 10% and 69% for predicting no change", "least_change_taken_as_resolved": "17%"}}}, "atoms_in_the_cell": {"O": 68, "P": 4, "Si": 24, "Zr": 5}, "density_g_per_cm3": 2.546, "youngs_modulus_gpa": 65.749, "mean_coordination": 4.182, "mean_bond_length_angstrom": 1.685, "formation_energy_ev_per_atom": -2.967, "static_dielectric_constant": 4.597, "refractive_index": 1.535, "tauc_gap_ev": 6.429, "bulk_modulus_gpa": 41.069, "shear_modulus_gpa": 26.659, "electronic_dielectric_constant": 2.323, "hse06_gap_between_levels_at_gamma_ev": 5.446, "failures": [], "structure_from_the_learned_potential": {"cubic_cell_side_angstrom": 11.481, "positions_angstrom": {"O": [[2.044, 9.131, 11.196], [2.683, 2.097, 4.245], [1.16, 4.143, 4.796], [10.718, 10.414, 4.686], [3.786, 9.572, 6.069], [5.352, 5.527, 0.257], [8.156, 3.468, 9.194], [10.471, 1.762, 9.099], [10.864, 0.859, 6.57], [3.551, 4.362, 3.944], [1.794, 3.499, 2.393], [0.803, 8.355, 4.694], [3.915, 1.132, 7.96], [0.422, 5.623, 0.674], [0.594, 1.941, 11.399], [6.326, 2.061, 7.633], [11.332, 11.085, 10.302], [3.304, 8.997, 2.592], [9.65, 6.349, 1.734], [5.672, 5.351, 5.027], [8.052, 10.228, 3.605], [10.323, 5.896, 6.202], [4.18, 10.203, 0.322], [0.838, 5.717, 7.871], [3.536, 1.58, 10.559], [5.815, 0.554, 9.702], [10.592, 8.703, 2.661], [11.045, 3.532, 7.266], [2.256, 10.906, 4.236], [4.979, 6.254, 9.229], [3.017, 6.228, 1.064], [9.27, 1.326, 4.479], [4.929, 7.82, 0.898], [1.45, 1.242, 8.983], [0.274, 1.246, 3.708], [6.751, 0.671, 4.826], [2.9, 7.346, 7.99], [5.848, 9.741, 2.348], [2.462, 4.091, 11.21], [4.986, 6.024, 2.624], [8.646, 10.851, 6.068], [8.804, 2.235, 7.066], [1.878, 6.475, 10.2], [9.653, 7.884, 4.89], [9.798, 0.977, 1.309], [5.397, 8.282, 7.619], [10.46, 3.803, 1.985], [9.843, 5.427, 8.739], [4.713, 2.448, 1.176], [4.165, 8.594, 9.923], [7.601, 1.931, 0.036], [5.776, 10.89, 7.359], [3.02, 10.731, 9.573], [7.371, 3.309, 4.595], [10.275, 8.351, 0.116], [8.229, 5.841, 4.918], [1.984, 0.904, 1.957], [8.121, 8.472, 1.666], [7.57, 1.741, 2.566], [0.497, 8.195, 8.839], [8.34, 7.341, 6.996], [7.236, 4.41, 6.937], [9.585, 4.662, 11.179], [6.364, 9.476, 5.396], [5.589, 3.786, 9.924], [7.441, 5.75, 10.101], [3.575, 7.027, 4.628], [7.68, 11.012, 1.07]], "P": [[4.536, 6.372, 1.221], [9.078, 6.804, 5.86], [2.184, 3.577, 3.927], [3.341, 9.673, 10.617]], "Si": [[10.828, 8.859, 4.268], [4.367, 7.588, 8.605], [4.366, 5.747, 4.177], [1.834, 0.803, 3.614], [1.494, 6.919, 8.684], [5.512, 0.77, 8.143], [2.98, 0.895, 9.228], [7.74, 1.797, 4.159], [0.179, 1.18, 10.02], [5.282, 9.55, 6.6], [5.884, 5.327, 10.165], [9.946, 0.154, 5.416], [7.112, 4.712, 5.347], [8.776, 4.841, 9.803], [7.59, 3.044, 7.734], [1.88, 5.521, 0.017], [10.871, 5.108, 7.516], [7.456, 9.858, 2.162], [7.404, 10.66, 5.046], [9.658, 7.955, 1.57], [10.395, 5.087, 1.041], [10.356, 2.089, 7.505], [4.521, 9.238, 1.654], [8.2, 1.07, 1.238]], "Zr": [[5.724, 2.109, 10.972], [11.316, 2.019, 1.931], [2.689, 8.941, 4.531], [0.128, 9.193, 10.488], [2.811, 2.422, 0.822]]}}, "structure_relaxed_by_dft": {"cubic_cell_side_angstrom": 11.517, "positions_angstrom": {"O": [[2.02, 9.185, 11.19], [2.668, 2.115, 4.254], [1.112, 4.128, 4.789], [10.741, 10.423, 4.739], [3.781, 9.609, 6.1], [5.341, 5.546, 0.235], [8.146, 3.441, 9.251], [10.522, 1.812, 9.132], [10.878, 0.838, 6.62], [3.505, 4.398, 3.99], [1.801, 3.514, 2.399], [0.823, 8.376, 4.72], [3.945, 1.157, 8.006], [0.42, 5.624, 0.643], [0.603, 1.952, 11.437], [6.375, 2.037, 7.647], [11.376, 11.145, 10.326], [3.318, 9.053, 2.597], [9.702, 6.384, 1.728], [5.68, 5.332, 5.016], [8.058, 10.262, 3.618], [10.343, 5.877, 6.216], [4.186, 10.202, 0.295], [0.82, 5.73, 7.905], [3.55, 1.568, 10.61], [5.85, 0.566, 9.74], [10.629, 8.733, 2.695], [11.133, 3.521, 7.258], [2.252, 10.94, 4.247], [5.007, 6.28, 9.248], [3.013, 6.248, 1.043], [9.302, 1.314, 4.524], [4.927, 7.826, 0.914], [1.469, 1.254, 9.021], [0.27, 1.25, 3.712], [6.778, 0.685, 4.853], [2.922, 7.324, 7.985], [5.876, 9.766, 2.315], [2.473, 4.098, 11.237], [4.961, 5.991, 2.605], [8.652, 10.874, 6.095], [8.854, 2.29, 7.093], [1.891, 6.489, 10.213], [9.707, 7.88, 4.922], [9.828, 1.013, 1.316], [5.407, 8.311, 7.633], [10.489, 3.823, 1.979], [9.848, 5.356, 8.734], [4.722, 2.471, 1.183], [4.131, 8.603, 9.929], [7.606, 1.979, 0.075], [5.774, 10.917, 7.401], [3.053, 10.768, 9.59], [7.439, 3.332, 4.642], [10.365, 8.383, 0.135], [8.222, 5.893, 4.995], [1.991, 0.915, 1.965], [8.181, 8.529, 1.655], [7.617, 1.764, 2.605], [0.544, 8.232, 8.829], [8.444, 7.389, 7.062], [7.228, 4.42, 6.983], [9.611, 4.685, 11.207], [6.362, 9.526, 5.413], [5.579, 3.792, 9.94], [7.459, 5.738, 10.13], [3.631, 7.074, 4.619], [7.709, 11.08, 1.093]], "P": [[4.53, 6.378, 1.209], [9.126, 6.824, 5.907], [2.161, 3.589, 3.938], [3.335, 9.694, 10.627]], "Si": [[10.871, 8.87, 4.301], [4.379, 7.601, 8.615], [4.372, 5.754, 4.176], [1.835, 0.805, 3.623], [1.511, 6.93, 8.694], [5.539, 0.77, 8.179], [3.0, 0.899, 9.263], [7.779, 1.812, 4.198], [0.19, 1.205, 10.049], [5.284, 9.587, 6.626], [5.892, 5.334, 10.184], [9.967, 0.133, 5.458], [7.126, 4.731, 5.39], [8.79, 4.819, 9.835], [7.61, 3.049, 7.77], [1.883, 5.535, 11.512], [10.908, 5.091, 7.526], [7.487, 9.899, 2.159], [7.415, 10.698, 5.058], [9.716, 7.993, 1.58], [10.428, 5.11, 1.031], [10.403, 2.104, 7.527], [4.536, 9.263, 1.643], [8.226, 1.104, 1.261]], "Zr": [[5.737, 2.127, 11.009], [11.356, 2.044, 1.933], [2.71, 8.973, 4.541], [0.108, 9.236, 10.462], [2.819, 2.436, 0.823]]}}, "run_times": ["melt and quench on the learned potential PET-MAD-S 1.6 (with VASP's single points, to correct its pressure), 6 runs (97 to 101 atoms): 7,347 to 10,312 s each on 4 vCPUs (AMD EPYC).", "r²SCAN+rVV10 relaxation in VASP, 6 runs (97 to 101 atoms): 324 to 830 s each on 16 vCPUs (AMD EPYC, Intel Xeon).", "r²SCAN response to a field in VASP, 4 runs (97 to 101 atoms): 2,594 to 3,240 s each on 16 vCPUs (AMD EPYC).", "r²SCAN response to a field in VASP (again, by damped steps, as the Born charges had missed their sum rule), 3 runs (97 to 101 atoms): 2,060 to 2,912 s each on 16 vCPUs (AMD EPYC, Intel Xeon).", "r²SCAN+rVV10 force constants in VASP, 4 runs (97 to 101 atoms): 548 to 1,444 s each on 16 vCPUs (AMD EPYC, Intel Xeon).", "r²SCAN+rVV10 elastic constants in VASP, 6 runs (97 to 101 atoms): 874 to 1,283 s each on 16 vCPUs (AMD EPYC).", "HSE06 levels in VASP, 4 runs (97 to 101 atoms): 173 to 775 s each on 16 vCPUs (AMD EPYC, Intel Xeon).", "r²SCAN optical spectrum in VASP, 4 runs (97 to 101 atoms): 607 to 890 s each on 16 vCPUs (AMD EPYC)."]}